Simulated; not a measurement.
{"formula": "NH4InBr4", "space_group": "I4_1/a", "property": "refractive index and optical absorption", "method": {"name": "r²SCAN+rVV10 by independent particles, moved to HSE06's gap, without excitons, local fields, phonons or spin–orbit coupling", "program": "dft", "known_error": "In our tests on three crystals of molecules or rare-gas atoms the refractive index was 6 to 9% too high, partly because their relaxed cells are denser than the measured ones."}, "notes": ["The onsets rest on HSE06's gap, which is too narrow in such crystals, and leave out excitons, which lower a real edge and so take back much of that error, or reverse it. In our two tests, that gap lay 0.3 and 0.4 eV above the measured edge of absorption.", "The remaining notes are on the crystal's structure and ground state.", "In a crystal of molecules, the gap in r²SCAN+rVV10 was typically 35 to 45% narrower than by G₀W₀ in our tests."], "caution": "Some of these results are doubtful; see the notes after them.", "values": {"refractive_index_at_long_wavelengths": 1.79, "electronic_permittivity": 3.22, "refractive_index_at_589_nm": 1.84, "refractive_index_at_589_nm_by_polarisation": {"across c": 1.84, "along c": 1.83}, "birefringence_at_long_wavelengths": 0.004, "birefringence_at_589_nm": 0.006, "abbe_number": 25, "onset_of_direct_absorption_at_1_per_μm_eV": 4.05, "onset_above_band_gap_eV": 0.03, "onset_of_direct_absorption_at_10_per_μm_eV": 4.54, "direct_absorption_at_589_nm_per_μm": 0, "efficiency_of_an_ideal_solar_cell_0.5_μm_thick_by_direct_absorption_percent": 0.0}, "structure": {"origin_choice": 2, "cell": {"a": 7.3, "c": 15.943}, "sites": [["N", "4a", 0, 0.25, 0.125], ["H", "16f", 0.0386, 0.1422, 0.1624], ["In", "4b", 0, 0.25, 0.625], ["Br", "16f", 0.1646, 0.4925, 0.7098]], "relaxed_in": "r²SCAN+rVV10", "starting_structure": "a calculated one, made by putting other elements into a structure from the Materials Project or the Crystallography Open Database and relaxing it with the learned potential PET-OMat"}, "ground_state": {"method": "r²SCAN+rVV10", "program": "dft", "energy_above_hull_meV_per_atom": 8, "magnetic_order": "none"}, "notes_on_the_results": {"notes": ["Every transition is moved up by 0.74 eV, which makes the least direct gap 4.01 eV, as in HSE06. That is also its band gap.", "The transition across r²SCAN+rVV10's least direct gap, at Γ, is allowed: its Kane energy 2|p|²/m is 1.79 eV, as a mean over polarisations (2.7 across c and 0.00 along c). That is summed over the 2 transitions within about 0.03 eV of the lowest. Another strong transition lies only 0.12 eV higher, and isn't counted.", "Some polarisation reaches 1 per μm at 4.03 eV, and at 4.14 eV all of them do, a spread of 0.11 eV. By axis, it is first reached at 4.03 eV across c and 4.14 eV along c.", "Up to 11 eV, the mean ε₂, smoothed by 0.1 eV, has peaks of 1.8 at 5.6 eV, 4.8 at 8.3 eV and 4.2 at 9.3 eV.", "Spin–orbit coupling, which is left out, narrows the band gap by 0.09 eV, and may move the onsets by as much."]}, "run_times": {"this_property": ["HSE06 single point with band energies (20 atoms, 16 k-points, bands at 3 k-points): 22 s on 16 vCPUs (Intel Xeon).", "r²SCAN+rVV10 single point with independent-particle optics (20 atoms, 36 k-points, 18-point k-mesh for the optics, 131 bands, k·p interpolation between the k-points): 70 s on 4 vCPUs (Intel Xeon).", "r²SCAN+rVV10 single point with independent-particle optics (20 atoms, 36 k-points, 1 k-point for the optics, 38 empty bands): 48 s on 4 vCPUs (Intel Xeon).", "Together these used 14 vCPU-minutes."]}}